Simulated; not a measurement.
{"property": "formation energy and charge levels of a defect in a 2D semiconductor or insulator", "host": "monolayer MoS₂ (2H) under 4% biaxial tension", "formula": "MoS2", "defect": "vanadium (V) on a site of Mo", "symbol": "V_Mo", "series": ["Atoms on a site of Mo, in monolayer MoS₂ under 4% biaxial tension, with what is put in changing", "V_Mo in monolayer MoS₂, with the biaxial strain changing"], "method": "Plane-wave PAW DFT in our DFT code, on a free-standing monolayer that repeats only in its plane, with no symmetry and no vibrations. r²SCAN+rVV10 made 62 rough relaxations in a cell of 48 sites at one k-point, from different sites, remade bonds, random moves and net spins, and from the lowest neutral shapes among 120 relaxations in the learned potential PET-MAD and in another. r²SCAN+rVV10 relaxed the lowest few at each charge in the main cell of 108 sites at Γ, and HSE06, which has no dispersion here, relaxed the lowest few of those, and each charge's shape at the next. r²SCAN+rVV10 also tried HSE06's lowest. rev-vdW-DF2 relaxed only r²SCAN+rVV10's lowest, or failing that HSE06's. Each of these three functionals has its own lattice, which is strained and held. Forces were brought under 0.025 eV/Å. The charges from −2 to +2 were tried. The screened hybrid is a single point on HSE06's structure. It is r²SCAN with a share of exact exchange that follows the sheet's calculated screening, from 5% at short range to 100% at long range. Spin–orbit coupling is only in the values that name it, which are single points with any moment along the normal. Each listed charge's lowest state in the main cell was tested by our DFT code's search for lower electronic states. A charged cell is corrected to a lone defect by our own form of the dielectric-slab correction (after Komsa and others, Phys. Rev. X 4, 031044), with r²SCAN+rVV10's static polarisabilities and the far atoms' potentials.", "lab_check_and_known_error": "This kind missed its lab check for levels, sites and ionisation energies, and passed it for the type of doping. The levels were measured by tunnelling in Mo and W dichalcogenides on substrates, while these sheets are free, and are themselves uncertain by 0.1 to 0.35 eV. With spin–orbit shifts added, HSE06's one-electron levels missed 21 measured depths by 0.30 eV on average (14% of the gap, against a mark of 10%), mostly by being shallower, and ordered 87% of clearly different pairs rightly. Its charge transition levels missed 12 by 0.29 eV (15%), the screened hybrid's by 0.27 (14%), and both ordered only 55% rightly. HSE06 had the measured type of doping in 24 of 26 cases, and the site, shape or spin in 10 of 14, some of them measured on thicker crystals, and two hosts' ionisation energies missed by 3% on average. Before doubtful measurements were set aside those were 25 of 29, 10 of 15 and, for three hosts, 6%. No formation energy was checked against a measurement. In r²SCAN+rVV10, and mostly in Mo and W dichalcogenides, a cell about twice as large moved formation energies and levels by 0.02 eV on average (under 1% of the mean energy or gap), though a shallow carrier's can move by 0.2. In that functional VASP repeated 49 formation energies to 0.02 eV on average (0.7% of their mean size), and 99 levels to under 0.01 eV (0.3% of the gap). In 59 cases from across this kind, a search with three times the starts found an HSE06 state that was over 0.1 eV lower (4% of a typical gap) at 10 of 195 charges, by up to 0.85 eV, though at none in a Mo or W dichalcogenide.", "definitions": "A defect counts as named while its guests stay near their sites and no other atom leaves its own by most of a bond. Other defects of the same atoms, such as swaps, weren't searched in full. Charge transition levels are thermodynamic, between the lowest shapes and spins found at each charge, and include the weakly screened energy of charging a sheet in vacuum. Of the band gaps, only the screened hybrid's and G₀W₀'s have that energy too, so a level just beyond another method's edge (a negative depth) can be inside a free sheet's gap. The screened hybrid's depths can be a few tenths of an eV too large, as its gap is mostly wider than G₀W₀'s and lacks spin–orbit coupling. A substrate or a dielectric would narrow the gap, and make donors and acceptors shallower. A carrier spreads over the cell if its mean weight on the outer half of the atoms is over 60% of that on all. A charge that is only such a carrier isn't counted, and a method that doesn't hold a charge has no value for its levels. A defect that is positive at mid-gap acts as a donor, and one that is negative as an acceptor, while a neutral one may still be a deep trap. There two charges are given where a level lies within 0.1 eV, and a neutral defect's spread carrier counts as given up. The screening length is 2π times the in-plane polarisability. One-electron levels are Kohn–Sham eigenvalues above that method's valence band, aligned by the far atoms with no charge correction. They're among the ten bands on either side of the last filled one, less those that spread over the cell. Without spin or spin–orbit coupling each holds two electrons. HSE06's solid reservoirs have r²SCAN+rVV10's cells, which are scaled to its own minimum unless they hold layers, chains or molecules. In a limit that is rich in one of the host's elements, the monolayer sets the other's, and no further compound is considered. A method in which the monolayer is unstable against its elements has no such limits. Heights count from the bent sheet, and nearest atoms are in Å from the defect's middle, with z along the normal. Moments are Hirshfeld's. A small v is a vacancy.", "notes": ["HSE06 suits metals poorly, so its formation energies that rest on metallic vanadium are less sure, though the levels don't rest on that. In HSE06, r²SCAN+rVV10 and rev-vdW-DF2 that metal has a cohesion of about 3.5, 4.9 and 5.6 eV an atom.", "At the charge +2, r²SCAN+rVV10 didn't hold a further hole at the defect.", "At the charge -2, r²SCAN+rVV10 didn't hold a further electron at the defect.", "In the screened hybrid the charge +1 is stable over less than 0.15 eV, which is within the method's error."], "host_values": {"lattice_constants_Å": {"HSE06": [3.276], "r²SCAN+rVV10": [3.299], "rev-vdW-DF2": [3.297]}, "bonds_in_HSE06_Å": {"Mo–S": [2.42]}, "band_gap_eV": {"HSE06": 1.29, "screened hybrid": 1.76, "r²SCAN+rVV10": 0.88, "rev-vdW-DF2": 0.9, "r²SCAN+rVV10 with spin–orbit coupling": 0.88}, "valence_band_from_the_vacuum_eV": {"HSE06": -6.16, "screened hybrid": -6.36, "r²SCAN+rVV10": -5.9, "rev-vdW-DF2": -5.94, "r²SCAN+rVV10 with spin–orbit coupling": -5.9}, "static_screening_length_in_r²SCAN+rVV10_Å": 46.4, "formation_energy_eV_per_formula_unit": {"HSE06": -2.77, "r²SCAN+rVV10": -2.63, "rev-vdW-DF2": -2.54}}, "formation_energy_when_neutral_eV": {"from non-magnetic bcc V and bcc Mo": {"HSE06": 0.06, "r²SCAN+rVV10": -0.04, "rev-vdW-DF2": 0.05}, "on the two limits": "They are lower bounds, since a guest's own compounds with the host's elements may form first, which can raise them by several eV.", "Mo-rich, with V from non-magnetic bcc V": {"HSE06": 0.06, "r²SCAN+rVV10": -0.04, "rev-vdW-DF2": 0.05}, "S-rich, with V from non-magnetic bcc V": {"HSE06": -2.72, "r²SCAN+rVV10": -2.67, "rev-vdW-DF2": -2.49}}, "charge_with_the_Fermi_level_at_mid_gap": {"HSE06": "0 or -1", "screened hybrid": "0 or -1", "r²SCAN+rVV10": "0 or -1", "rev-vdW-DF2": "0 or -1"}, "charges_stable_within_the_gap": {"HSE06": [0, -1], "screened hybrid": [1, 0, -1]}, "charge_transition_levels": [{"transition": "(+1/0)", "caution": "Some of these results are doubtful; see the notes after them.", "from_the_vacuum_eV": {"HSE06": -6.46, "screened hybrid": -6.35, "rev-vdW-DF2": -6.19}, "above_the_valence_band_eV": {"HSE06": -0.3, "screened hybrid": 0.02, "rev-vdW-DF2": -0.25}, "below_the_conduction_band_eV": {"HSE06": 1.59, "screened hybrid": 1.74, "rev-vdW-DF2": 1.16}, "notes_on_the_results": {"caution": ["The defect overlaps its images, so this value depends on the cell's size. At the charge +1 the carrier is lower when spread over the cell in HSE06, where a higher state that holds it is counted."]}}, {"transition": "(0/-1)", "from_the_vacuum_eV": {"HSE06": -5.52, "screened hybrid": -5.52, "r²SCAN+rVV10": -5.43, "rev-vdW-DF2": -5.49, "r²SCAN+rVV10 with spin–orbit coupling": -5.43}, "above_the_valence_band_eV": {"HSE06": 0.63, "screened hybrid": 0.85, "r²SCAN+rVV10": 0.47, "rev-vdW-DF2": 0.45, "r²SCAN+rVV10 with spin–orbit coupling": 0.47}, "below_the_conduction_band_eV": {"HSE06": 0.65, "screened hybrid": 0.91, "r²SCAN+rVV10": 0.41, "rev-vdW-DF2": 0.45, "r²SCAN+rVV10 with spin–orbit coupling": 0.4}}], "agreement_of_the_methods": "HSE06, r²SCAN+rVV10 and rev-vdW-DF2 all put the formation energy from the elements within 0.15 eV of zero. HSE06, screened hybrid, r²SCAN+rVV10 and rev-vdW-DF2 agree on its charge at mid-gap, though a level lies close to there. From the vacuum, the 3 functionals' (+1/0) levels span 0.27 eV, or 21% of HSE06's gap. From the vacuum, the 4 functionals' (0/-1) levels span 0.09 eV, or 7% of HSE06's gap.", "states": [{"charge": 1, "method": "HSE06", "net_spin_μB": 0, "structure": "One V lies on a site of Mo, with 6 S at 2.37 Å and 6 Mo at 3.29 Å.", "one_electron_levels_in_the_gap_eV": {"HSE06": ["0.22: empty, 56% on Mo, 36% on S, 8% on V"]}, "charge_correction_eV": 0.66, "nearest_atoms": ["V 0.00 0.00 0.01", "S 0.00 1.86 -1.46", "S 1.61 -0.93 -1.46", "S -1.61 -0.93 -1.47", "S 1.61 -0.93 1.47", "S -1.61 -0.93 1.47", "S 0.00 1.86 1.47", "Mo 3.28 0.00 0.01", "Mo -1.64 2.85 0.00", "Mo 1.64 -2.84 0.00", "Mo 1.64 2.85 0.01", "Mo -1.65 -2.84 0.00", "Mo -3.29 0.00 0.00"]}, {"charge": 0, "method": "HSE06", "net_spin_μB": 1, "structure": "One V lies on a site of Mo, with 6 S at 2.40 Å and 6 Mo at 3.29 Å.", "largest_moments_μB": ["V 0.83"], "Bader_charges_e": ["V +1.50"], "one_electron_levels_in_the_gap_eV": {"HSE06": ["1.14: up, empty, 70% on Mo, 18% on S, 12% on V", "0.46: down, empty, 57% on Mo, 35% on S, 8% on V"], "r²SCAN+rVV10 with spin–orbit coupling": ["0.17: empty"]}, "nearest_atoms": ["V 0.00 0.00 0.00", "S 0.00 1.89 1.47", "S 1.63 -0.94 1.47", "S 0.00 1.89 -1.48", "S 1.63 -0.94 -1.48", "S -1.63 -0.94 1.48", "S -1.64 -0.94 -1.47", "Mo 1.65 -2.84 0.00", "Mo 3.29 -0.01 0.00", "Mo 1.64 2.86 0.00", "Mo -1.66 -2.84 0.00", "Mo -1.64 2.86 0.00", "Mo -3.29 -0.01 0.00"]}, {"charge": -1, "method": "HSE06", "net_spin_μB": 0, "structure": "One V lies on a site of Mo, with 6 S at 2.37 Å and 6 Mo at 3.28 Å.", "Bader_charges_e": ["V +1.51"], "one_electron_levels_in_the_gap_eV": {"HSE06": ["0.11: filled, 55% on Mo, 37% on S, 8% on V"], "r²SCAN+rVV10 with spin–orbit coupling": ["0.12 (×2): filled"]}, "charge_correction_eV": 0.71, "nearest_atoms": ["V 0.00 0.00 0.00", "S 0.00 1.85 1.48", "S 0.00 1.85 -1.48", "S 1.60 -0.92 1.48", "S 1.60 -0.92 -1.48", "S -1.60 -0.92 1.48", "S -1.60 -0.92 -1.48", "Mo -1.64 2.84 0.00", "Mo 1.63 -2.84 0.00", "Mo 3.28 0.01 0.00", "Mo 1.64 2.84 0.00", "Mo -3.28 0.00 0.00", "Mo -1.63 -2.84 0.00"], "next_states_found": [{"higher_by_eV": {"HSE06": 0.66}, "net_spin_μB": 2, "structure": "One V lies on a site of Mo, with 6 S at 2.41 Å and 6 Mo at 3.31 (×4) and 3.33 (×2) Å."}]}], "run_times": ["r²SCAN+rVV10 single point in our DFT code (48 atoms): 20 s on 4 vCPUs (AMD EPYC).", "r²SCAN+rVV10 rough relaxations of the search, up to eight in turn, in our DFT code, 15 runs (48 atoms): 38 to 1,178 s each on 4 vCPUs (AMD EPYC, Intel Xeon).", "relaxations with a learned potential, and not DFT (48 atoms): 5 s on one shared H100.", "relaxations with the learned potential PET-MAD, and not DFT (48 atoms): 85 s on 16 vCPUs (AMD EPYC).", "r²SCAN+rVV10 single point in our DFT code, 4 runs (108 atoms): 23 to 98 s each on 16 vCPUs (AMD EPYC, Intel Xeon).", "r²SCAN+rVV10 relaxation in our DFT code, 8 runs (108 atoms): 30 to 421 s each on 16 vCPUs (AMD EPYC, Intel Xeon).", "HSE06 single point in our DFT code (108 atoms): 11 s on one H200.", "HSE06 relaxation in our DFT code, 4 runs (108 atoms): 12 to 24 s each on one H200.", "HSE06 search for a lower electronic state in our DFT code, 3 runs (108 atoms): 48 to 79 s each on one H100.", "screened hybrid single point in our DFT code (108 atoms): 22 s on one H200.", "screened hybrid single point with a search for a lower electronic state in our DFT code, 3 runs (108 atoms): 34 to 76 s each on one H100.", "rev-vdW-DF2 single point in our DFT code (108 atoms): 31 s on 16 vCPUs (AMD EPYC).", "rev-vdW-DF2 relaxation with a search for a lower electronic state in our DFT code, 3 runs (108 atoms): 38 to 219 s each on 16 vCPUs (AMD EPYC, Intel Xeon).", "r²SCAN+rVV10 search for a lower electronic state in our DFT code, 2 runs (108 atoms): 204 to 541 s each on 16 vCPUs (AMD EPYC, Intel Xeon).", "r²SCAN+rVV10 spin–orbit single point in our DFT code (108 atoms): 16 s on one H200.", "r²SCAN+rVV10 spin–orbit single point with a search for a lower electronic state in our DFT code, 2 runs (108 atoms): 20 to 38 s each on one H100."]}